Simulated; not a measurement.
{"film": "amorphous In–Zn oxide (In:Zn = 1:3)", "defect": "an oxygen vacancy", "method": "Plane-wave PAW DFT in VASP 6.6.1, with the potentials In_d, Ga_d_GW, Zn, O and H, at 450 eV, in a periodic amorphous cell of about 72 metal atoms, made self-consistent at the one k-point (¼, ¼, ¼). Each run begins with a rough one in PBEsol, which in a charged cell gives a BRMIX warning, as it starts from neutral atoms. Every run is a single point at a structure that r²SCAN relaxed in our DFT code, in a cell that a learned potential had quenched. A defect's structure is a minimum from a search about one site. It needn't be the lowest there, nor its charge the stable one. The cell has one defect for about 100 O, and a uniform background cancels any charge. Its O are matched to the perfect film's by the least movement, which also names any vacant site, and a distance from the defect is from the nearest of that site and its H. r²SCAN and LAK are meta-GGAs, and HSE06 is a screened hybrid. A quadrupole coupling, as NMR sees it, is C_Q = eQV_zz/h, where V_zz is the largest principal value in size of the electric field gradient at the nucleus, with the atoms at rest and no spin. η is that tensor's asymmetry, from 0 to 1, and near 1 the sign of C_Q means little. Q is 2.85783 for ²H, −25.58 for ¹⁷O, 772 for ¹¹⁵In, 107 for ⁷¹Ga and 122 for ⁶⁷Zn, in mb (Pyykkö, Mol. Phys. 116, 1328, 2018), the last good to 8%. The cores are frozen, so their polarisation is left out. The atoms described are any H, any hydroxyl's O, the nearest metal to any H on metal and, where electrons are trapped, the nearby metal or pair of metals whose spheres gain most s electrons in r²SCAN. Beside an H, those must also match the metals that hold the electrons in our DFT code. If that leaves no O or no metal, the most changed one is added, which is that within 4 Å whose 1s level the defect moves most, up or down. In, Ga and Zn count as bonded to O within 2.65, 2.35 and 2.5 Å, and to H within 2.45, 2.2 and 2.25, and H to O within 1.3.", "film's_making": "The film is modelled by 7 cubic, periodic and stoichiometric cells of 153 atoms, with no surface and no hydrogen of their own. A learned potential cooled each from a melt, at 30 K/ps from 1,900 to 700 K, at no pressure. Most compositions were cooled more slowly, but those like this one then tend to crystallise. 3 more of this film's cells were dropped for beginning to crystallise. r²SCAN relaxed the cells to zero pressure, though a cube keeps a shear stress of about 1 GPa, and aged them: it put a vacancy (neutral, and +2) or a proton at each O, or a hydride beside each metal atom, relaxed, undid that and relaxed again, and kept any form that was over 0.04 eV lower with no O–O or metal–metal bond. A wider search can still find lower ones. A sputtered or ALD film isn't made so, and its structure may differ.", "known_errors": "Against PySCF's r²SCAN with all electrons in 11 small molecules, the gradients at In, Ga and Zn were on average 10 to 12% too small with the usual potentials, and 2 to 4% with semicore ones, which free the next s and p shells. With either they were about 4% too small at O, and 3% too large at H. In four cells of amorphous InGaZnO₄, semicore potentials raised In's by 10%, Ga's by 9% and Zn's by 4%. No value here is corrected for that. In five defects' cells with the usual potentials, a cutoff of 600 eV or four k-points moved an element's in r²SCAN by under 1% on average. No larger cell was tried, and no second code has repeated a film.", "lab_check": "Against seven measured couplings of Zn, Ga and O in crystalline oxides and hydroxides, r²SCAN's median miss was 20%, which misses our bar of 15%, LAK's 20% and HSE06's 18%. r²SCAN's were 20 to 26% too small at three Ga, 43% at the one Zn, and up to 17% too large at three O. With semicore potentials, which we tried afterwards, its median miss was 18%. We found none at In or H, or in a film.", "series": "Quadrupole couplings: oxygen vacancies in amorphous In–Zn oxide (In:Zn = 1:3)", "cell": {"name": "cell 7, site 131", "atoms_with_no_defect": "In18 Zn54 O81", "side_Å": 12.42, "film's_density_g/cm³": 6.03}, "charge": "0", "metals_about_the_vacant_site_in_the_perfect_film": "InZn3", "atoms_within_4_Å_of_the_defect_or_described_below,_by_their_numbers_in_this_cell,_xyz_in_Å": "the vacant site: 0.00 0.00 0.00; In 13: -0.87 -1.36 0.47; Zn 53: -0.96 1.49 0.52; Zn 40: 0.67 -0.30 -1.97; O 81: 1.82 0.82 -0.86; Zn 65: 2.29 0.32 0.90; O 86: 0.19 -1.70 2.27; O 115: 0.52 2.86 0.59; O 103: -2.10 2.05 -0.99; O 150: -1.71 1.35 2.33; O 73: -2.82 -1.36 -0.79; O 131: -0.17 -2.02 -2.52; O 137: 0.08 1.41 -2.94; In 6: 1.05 2.73 -1.46; O 112: -0.41 -3.43 -0.01; O 111: 3.02 -1.41 1.08; Zn 42: -3.38 0.48 -1.39; O 122: -2.45 -2.00 1.97; O 106: 2.69 1.72 2.08; Zn 58: -2.13 -1.94 -2.53; Zn 60: -2.15 -0.42 3.15; Zn 35: 1.11 2.50 2.74; O 125: 2.31 -0.75 -3.01; Zn 71: 3.53 0.43 -1.75", "about_this_form": ["In r²SCAN this form's highest filled level lies over the conduction edge or within 0.3 eV of it, so in a larger cell the band may take its electrons."], "nuclei": [{"nucleus": "¹⁷O of atom 81", "is": "the most changed O within 4 Å", "neighbours_(and_how_many_O_each_metal_has)": "Zn at 1.89 Å (3 O), Zn at 1.95 Å (4 O), Zn at 1.97 Å (5 O), In at 2.14 Å (5 O)", "from_the_defect_Å": 2.17, "in_the_perfect_film": "Zn at 1.89 Å (4 O), Zn at 1.95 Å (4 O), In at 2.09 Å (5 O), Zn at 2.10 Å (5 O)", "moved_from_there_Å": 0.45, "in_the_perfect_film_in_r²SCAN": {"C_Q_MHz": -3.84, "η": 0.43}, "C_Q_MHz": {"r²SCAN": -2.04, "LAK": -1.99, "HSE06": -2.24}, "η": {"r²SCAN": 0.45, "LAK": 0.4, "HSE06": 0.34}}, {"nucleus": "¹¹⁵In of atom 13", "is": "a metal with a share of the trapped electrons", "neighbours": "O at 2.12, 2.17, 2.27 and 2.31 Å; nearest metal Zn at 2.85 Å", "from_the_defect_Å": 1.68, "in_the_perfect_film": "O at 2.06, 2.07, 2.09, 2.16 and 2.19 Å; nearest metal Zn at 3.17 Å", "moved_from_there_Å": 0.38, "s_electrons_gained_in_r²SCAN": 0.13, "in_the_perfect_film_in_r²SCAN": {"C_Q_MHz": 178, "η": 0.11}, "C_Q_MHz": {"r²SCAN": -219, "LAK": -236, "HSE06": -247}, "η": {"r²SCAN": 0.94, "LAK": 0.88, "HSE06": 0.9}}], "other_atoms_within_4_Å": {"columns": "the atom (and its neighbours), its distance from the defect in Å, C_Q in MHz in the perfect film in r²SCAN, the same here in r²SCAN, LAK and HSE06, and η here in r²SCAN", "rows": ["Zn 53 (3 O, was 4 O) 1.85 -6.6 17.5 16.8 16.5 0.74", "Zn 40 (4 O, was 5 O) 2.10 17.3 -19.6 -20.0 -20.7 0.47", "Zn 65 (3 O, was 4 O) 2.48 17.7 54.3 55.2 54.6 0.08", "O 86 (In3) 2.84 3.87 4.35 3.96 4.53 0.33", "O 115 (InZn3) 2.97 4.27 4.45 4.24 4.63 0.45", "O 103 (InZn3) 3.10 -1.75 -1.88 -1.68 -1.85 0.58", "O 150 (Zn4) 3.19 -1.57 -1.88 -1.74 -1.83 0.56", "O 73 (In2Zn2) 3.23 1.76 2.16 2.09 -2.40 0.99", "O 131 (Zn4) 3.23 1.91 2.32 2.25 2.38 0.71", "O 137 (InZn4) 3.26 1.99 2.93 2.80 3.03 0.13", "In 6 (5 O) 3.27 351 293 290 311 0.51", "O 112 (InZn3) 3.45 2.16 2.22 2.10 2.29 0.71", "O 111 (InZn3) 3.50 -2.21 -2.47 -2.34 -2.51 0.84", "Zn 42 (5 O) 3.69 11.5 11.5 11.9 11.5 0.80", "O 122 (In3Zn) 3.72 -2.12 -2.34 -2.16 -2.54 0.74", "O 106 (Zn4) 3.81 1.66 1.34 1.25 1.38 0.25", "Zn 58 (4 O) 3.83 17.0 15.0 15.5 15.4 0.75", "Zn 60 (4 O) 3.84 11.8 11.5 11.8 11.8 0.86", "Zn 35 (4 O) 3.87 39.2 26.0 26.4 -26.7 0.98", "O 125 (Zn4) 3.87 3.73 3.74 3.54 3.90 0.26", "Zn 71 (5 O, was 4 O) 3.97 -22.9 18.5 19.0 -19.1 0.99"]}, "run_times": ["r²SCAN ground state, with core levels and field gradients, in VASP, 2 runs (152 to 153 atoms): 355 to 891 s each on 16 vCPUs (Intel Xeon).", "LAK ground state, with core levels and field gradients, in VASP (152 atoms): 604 s on 16 vCPUs (Intel Xeon).", "HSE06 ground state, with core levels and field gradients, in VASP (152 atoms): 1,878 s on 16 vCPUs (Intel Xeon)."]}